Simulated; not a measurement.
{"formula": "Nb2RuGa3", "space_group": "P6_3/mmc", "property": "relaxed structure and formation energy", "method": {"name": "r²SCAN", "program": "dft", "known_error": "On alloys and other crystals with few anions or none in our tests, it missed measured formation enthalpies by 0.05 eV per atom and volumes by 1.5% on average. Its competing phases and elements may have used any of our builds. Put on one zero, their energies agreed within 0.13 meV per atom in nine of ten, but about one magnetic run in fifty ended in another state."}, "notes": ["A learned potential took the relaxation's first steps, and DFT finished it. No distortion of lower symmetry was looked for, except any that an order of spins or orbitals brings, so the crystal may be unstable against one.", "The hull is built from a list of measured and predicted phases of these elements, in the same method. Most of those were relaxed by a learned potential and then loosely by DFT, which in a few left the potential's cell as it was.", "In our tests the cohesive energies of 22 transition metals missed by 0.4 eV per atom on average, and a compound carries its elements' errors in proportion.", "The states at the Fermi level are averaged over about 0.1 eV.", "The formation energy is relative to bcc Nb, hcp Ru and α-Ga.", "Our list of phases has no other structure of this formula, so none was compared."], "values": {"formation_energy_eV_per_atom": -0.413, "energy_above_hull_meV_per_atom": 43, "cohesive_energy_eV_per_atom": 5.03, "band_gap_eV": 0.0, "states_at_fermi_level_per_eV_per_atom": 0.69, "unenhanced_sommerfeld_coefficient_mJ_per_K2_per_mol_of_atoms": 1.63, "density_g_per_cm3": 9.0, "volume_Å3_per_atom": 15.25, "magnetic_order": "none", "dimensions_of_bonding": 3, "is_polar": false, "nearest_neighbours_Å": {"Ga–Ga": 2.5, "Ru–Ga": 2.52, "Nb–Nb": 2.89}, "neighbours": {"Nb": "4 Nb (1 at 2.89 and 3 at 3.17 Å), 9 Ga (6 at 2.94 and 3 at 2.95 Å) and 3 Ru at 3.01 Å", "Ru": "6 Ga at 2.52 Å and 6 Nb at 3.01 Å [icosahedron]", "Ga": "4 Ga (2 at 2.50 and 2 at 2.62 Å), 2 Ru at 2.52 Å and 6 Nb (4 at 2.94 and 2 at 2.95 Å) [icosahedron]"}, "lowest_mixture_of_other_formulas": [{"formula": "NbGa2", "space_group": "Pnma", "share_of_atoms": 0.562, "formation_energy_eV_per_atom": -0.378, "structure_is_by_analogy": true}, {"formula": "Ru2NbGa", "space_group": "Fm-3m", "share_of_atoms": 0.333, "formation_energy_eV_per_atom": -0.587, "structure_is_from": "the Materials Project"}, {"formula": "Nb3Ga2", "space_group": "P4/mbm", "share_of_atoms": 0.104, "formation_energy_eV_per_atom": -0.449, "structure_is_from": "the Materials Project"}], "energy_above_that_mixture_meV_per_atom": 43}, "structure": {"cell": {"a": 5.125, "c": 8.044}, "sites": [["Nb", "4f", "1/3", "2/3", 0.0701], ["Ru", "2a", 0, 0, 0], ["Ga", "6h", 0.8295, 0.659, 0.25]], "relaxed_in": "r²SCAN", "before_relaxation": {"source": "a calculated one from the Alexandria database", "space_group": "P6_3/mmc", "cell": {"a": 5.184, "c": 8.056}, "sites": [["Nb", "4f", "1/3", "2/3", 0.0697], ["Ru", "2a", 0, 0, 0], ["Ga", "6h", 0.829, 0.658, 0.25]]}}, "notes_on_the_results": {"notes": ["No lower state came from starting with parallel or opposed spins."]}, "run_times": {"relaxation_and_ground_state": ["The learned potential PET-MAD, first guess at the structure, which DFT may not use (12 atoms): 9 s on 4 vCPUs (Intel Xeon).", "r²SCAN single point, 9 runs (12 atoms): from 7 s (240 k-points, light settings) to 36 s (245 k-points, spin-polarised, light settings) on 4 vCPUs (Intel Xeon), summing to 2.8 min.", "r²SCAN single point, 3 runs (24 atoms, spin-polarised, light settings): from 18 s (147 k-points) to 25 s (120 k-points) on 16 vCPUs (Intel Xeon), summing to 68 s.", "r²SCAN relaxation (12 atoms, 320 k-points, 6 steps): 9 s on 16 vCPUs (Intel Xeon).", "r²SCAN single point with band energies (12 atoms, 320 k-points, bands at 125 k-points): 8 s on 16 vCPUs (Intel Xeon).", "Together these used 35 vCPU-minutes."]}}